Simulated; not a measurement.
{"formula": "Sc2CuAu", "space_group": "P4/mmm", "property": "Bader charges", "method": {"name": "r²SCAN, with Bader's analysis of the density", "program": "our DFT code", "known_error": "In our tests on over 100 crystals, our DFT code's and VASP's mean charges of an element differed by 0.01 e in the median, and by about 0.3 e at most, in perchlorates, where our DFT code's match a calculation with all the electrons."}, "notes": ["A Bader charge is not an oxidation state: in a salt it's usually smaller, and in an alloy it also counts how the atoms share the space.", "Our own script averages the atoms' charges, and gives any maximum of the density on a bond between two like atoms of a non-metal or metalloid to those atoms.", "Electrons between the atoms, as in an electride, count as an atom's unless the density has a maximum there.", "The values leave out spin–orbit coupling."], "caution": "The crystal's structure or ground state is in some doubt; see the notes after the results.", "values": {"mean_charges_e": {"Sc": 1.58, "Cu": -1.24, "Au": -1.93}, "mean_basin_volumes_Å3": {"Sc": 11.3, "Cu": 22.0, "Au": 28.5}}, "structure": {"cell": {"a": 4.678, "c": 3.34}, "sites": [["Sc", "2e", 0, 0.5, 0.5], ["Cu", "1a", 0, 0, 0], ["Au", "1c", 0.5, 0.5, 0]], "relaxed_in": "r²SCAN", "starting_structure": "a calculated one from the Open Quantum Materials Database"}, "ground_state": {"method": "r²SCAN", "program": "our DFT code", "energy_above_hull_meV_per_atom": 13, "magnetic_order": "none"}, "notes_on_the_results": {"notes": ["The remaining notes are on the crystal's structure and ground state.", "Another structure of this formula, one from the Materials Project in space group Fm-3m, lies 5 meV per atom below the crystal."]}, "run_times": {"this_property": ["Our DFT code, r²SCAN single point with Bader charges (4 atoms, 2,744 k-points): 24 s on 4 vCPUs (AMD EPYC)."]}}